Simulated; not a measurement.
{"formula": "Ac2(CN2)Se2", "space_group": "C2/m", "property": "electric field gradients and quadrupole couplings", "method": {"name": "r²SCAN", "program": "dft", "known_error": "In our tests on 74 crystals, 83 quadrupole couplings of various elements lay typically 10% from the measured ones, and within 25% four times in five, though small ones can be far off."}, "notes": ["The gradients are for atoms at rest. Vzz is the tensor's principal value of largest size. A coupling is the size of eQVzz/h, for the isotope's tabulated quadrupole moment Q (Stone, IAEA, INDC(NDS)-0833, 2021).", "We haven't compared a gradient at Ac with measurement, so the known error doesn't cover it.", "The values leave out spin–orbit coupling.", "The remaining notes are on the crystal's structure and ground state.", "The gap in r²SCAN is typically 20 to 30% too narrow, by our tests."], "values": {"sites": {"Ac": {"Vzz_1e21_V_per_m2": 9.7, "asymmetry": 0.72}, "C": {"Vzz_1e21_V_per_m2": -4.26, "asymmetry": 0.04}, "N": {"Vzz_1e21_V_per_m2": 1.27, "asymmetry": 0.27, "Vzz_axis": "towards a neighbouring C", "isotope": "14N", "quadrupole_coupling_size_MHz": 0.627, "highest_NQR_line_MHz": 0.513}, "Se": {"Vzz_1e21_V_per_m2": 0.63, "asymmetry": 0.03}}}, "structure": {"cell": {"a": 9.997, "b": 4.615, "c": 7.244, "beta": 97.08}, "sites": [["Ac", "4i", 0.3223, 0, 0.2384], ["C", "2a", 0, 0, 0], ["N", "4i", 0.1125, 0, 0.9475], ["Se", "4i", 0.3679, 0, 0.6707]], "relaxed_in": "r²SCAN", "starting_structure": "a calculated one from the Alexandria database"}, "ground_state": {"method": "r²SCAN", "program": "dft", "energy_above_hull_meV_per_atom": 0, "magnetic_order": "none"}, "notes_on_the_results": {"notes": ["By Löwdin's projections, N's p orbital along the axis of Vzz holds 1.31 electrons, and the two across it 1.38 each on average. These counts move charge from anions to cations, so they compare only between sites with like neighbours, and to about 0.03 electron. In our tests an imbalance of under 0.2 electron followed the gradient poorly."]}, "run_times": {"this_property": ["r²SCAN single point with electric field gradients (7 atoms, 240 k-points): 32 s on 4 vCPUs (Intel Xeon).", "r²SCAN single point (7 atoms, 240 k-points): 45 s on 4 vCPUs (Intel Xeon).", "Together these used 5.1 vCPU-minutes."]}}